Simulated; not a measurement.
{"formula": "CrRh3Zn2", "space_group": "P4/mmm", "property": "magnetic moments under pressure", "method": {"name": "r²SCAN, from cells of slightly less and more volume with the shape and atoms relaxed, at 0 K", "program": "dft", "known_error": "In our tests of r²SCAN on three strongly magnetic metals, the net moment's fall with pressure was within 12% of the measured one in two of them, but three times too small in YFe₂, and in 29 crystals whose d ln m/d ln V was 1 or more, another meta-GGA found no magnetic order in half, and typically differed by a factor of two in the rest."}, "notes": ["The remaining notes are on the crystal's structure and ground state.", "r²SCAN puts the magnetic metals Cr, Fe and Co too low in energy beside many of their compounds, so one that has been made can seem unstable, most of all where that element is among its competing phases.", "r²SCAN can give a metal moments that are too large, or that the real one lacks, and can choose the wrong order."], "structure": {"cell": {"a": 2.977, "c": 9.06}, "sites": [["Cr", "1a", 0, 0, 0], ["Rh", "1d", 0.5, 0.5, 0.5], ["Rh", "2h", 0.5, 0.5, 0.1664], ["Zn", "2g", 0, 0, 0.3371]], "relaxed_in": "r²SCAN", "starting_structure": "a calculated one from the Alexandria database"}, "values": {"log_moment_slope_with_log_volume": 1.04, "hydrostatic_bulk_modulus_GPa": 198}, "ground_state": {"method": "r²SCAN", "program": "dft", "energy_above_hull_meV_per_atom": 19, "magnetic_order": "antiferromagnetic"}, "notes_on_the_results": {"notes": ["With 2% less and more volume (steps of 0.02 in ln V), and the shape and atoms relaxed, in the same magnetic order, the pressure changes by +4.15 and −3.75 GPa, which is a bulk modulus of 198 GPa. Each 1% of volume changes a by 0.34% and c by 0.32%.", "The integral of the spin density's size, which is 0.53 μB per atom, changes by −2.07% when squeezed and by +2.08% when stretched, so d ln m/d ln V is 1.04.", "The remaining notes are on the crystal's structure and ground state.", "The crystal lies 19 meV per atom above another structure of this formula, one built by analogy with a form of Rh₃Zn₂Si, in space group Cmmm."]}, "run_times": {"this_property": ["r²SCAN relaxation in a fixed cell, 7 runs (12 atoms, 576 k-points, spin-polarised): from 10 s (1 step) to 44 s (3 steps) on 16 vCPUs, summing to 2.8 min."]}}